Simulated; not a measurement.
{"formula": "C24H20BRb", "space_group": "I-42m", "property": "electronic permittivity and Born charges", "method": {"name": "HSE06 perturbation theory, with the ions held, on the structure from r²SCAN+rVV10", "program": "dft", "known_error": "In our tests of HSE06 on 19 crystals without moments, the electronic permittivity was typically 2% from the measured one, and at worst 35% too low."}, "notes": ["The indices and the reflectance, at normal incidence, hold well below the gap and above the vibrations, and the polarisability is by Clausius and Mossotti's relation. A single permittivity is a mean over directions, and the single index and the reflectance follow from the mean electronic permittivity. The principal indices are listed lowest first, and the birefringence is their spread.", "Tensors have x along a and y in the plane of a and b, and a Born tensor is that of the atom at its site's listed position, with a row for each direction of the field. An element's sites are numbered in the structure's order.", "The structure's stability wasn't tested in HSE06.", "The remaining notes are on the crystal's structure and ground state.", "The gap in r²SCAN+rVV10 is typically 20 to 30% too narrow, by our tests."], "structure": {"cell": {"a": 11.008, "c": 7.984}, "sites": [["Rb", "2a", 0, 0, 0], ["B", "2b", 0, 0, 0.5], ["C", "8i", 0.0824, 0.0824, 0.3729], ["C", "8i", 0.2096, 0.2096, 0.1164], ["C", "16j", 0.0395, 0.1926, 0.3065], ["C", "16j", 0.1014, 0.2554, 0.1812], ["H", "8i", 0.2571, 0.2571, 0.0168], ["H", "16j", 0.0459, 0.2292, 0.6482], ["H", "16j", 0.0644, 0.3398, 0.1328]], "relaxed_in": "r²SCAN+rVV10", "starting_structure": "a measured one from the Crystallography Open Database"}, "values": {"electronic_permittivity": 2.68, "refractive_index": 1.64, "principal_refractive_indices": [1.627, 1.641, 1.641], "birefringence": 0.014, "reflectance_below_the_gap": 0.058, "electronic_polarisability_Å3_per_formula_unit": 41.4, "electronic_permittivity_tensor": [[2.69, 0, 0], [0, 2.69, 0], [0, 0, 2.65]], "born_charges_e": [{"site": "Rb", "mean": 0.97, "tensor": [[0.81, 0, 0], [0, 0.81, 0], [0, 0, 1.27]]}, {"site": "B", "mean": 0.73, "tensor": [[0.49, 0, 0], [0, 0.49, 0], [0, 0, 1.2]]}, {"site": "C1", "mean": -0.21, "tensor": [[-0.17, 0.19, -0.22], [0.19, -0.17, -0.22], [-0.22, -0.22, -0.29]]}, {"site": "C2", "mean": -0.18, "tensor": [[-0.19, -0.04, -0.1], [-0.04, -0.19, -0.1], [-0.04, -0.04, -0.16]]}, {"site": "C3", "mean": -0.14, "tensor": [[0.03, -0.28, -0.05], [-0.16, -0.18, 0.04], [-0.08, 0.05, -0.27]]}, {"site": "C4", "mean": -0.06, "tensor": [[-0.05, -0.1, -0.07], [-0.09, -0.03, -0.1], [-0.06, -0.13, -0.1]]}, {"site": "H1", "mean": 0.1, "tensor": [[0.09, 0.06, 0.05], [0.06, 0.09, 0.05], [0.01, 0.01, 0.13]]}, {"site": "H2", "mean": 0.08, "tensor": [[0.01, -0.03, 0.06], [-0.02, 0.07, 0.02], [0.09, 0.04, 0.15]]}, {"site": "H3", "mean": 0.06, "tensor": [[0.14, 0.09, 0.01], [0.12, -0.05, 0.14], [0, 0.14, 0.08]]}]}, "ground_state": {"method": "r²SCAN+rVV10", "program": "dft", "energy_above_hull_meV_per_atom": 133, "magnetic_order": "none"}, "run_times": {"this_property": ["HSE06 single point (46 atoms, 2×2×2 k-mesh): 12 s on 16 vCPUs (AMD EPYC).", "HSE06 DFPT permittivity and Born charges with their ground state (46 atoms, 2×2×2 k-mesh, further k-points of its own for the field's response): 40 s on 16 vCPUs (AMD EPYC).", "Together these used 14 vCPU-minutes."]}}